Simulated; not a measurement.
{"formula": "Tb3OsO7", "space_group": "Cmcm", "property": "magnetic ordering temperature, exchange couplings and magnons", "method": {"name": "r²SCAN linear response, with a classical Monte Carlo", "program": "Our DFT code and UppASD 6.0.2"}, "notes": ["The spins are turned slightly, with all the electrons free to relax, and the energy is mapped on E = −Σ J e·e over pairs of unit vectors, so a positive J favours parallel spins.", "The Curie–Weiss temperature is much rougher than an ordering temperature, and can have the wrong sign where couplings compete.", "A coupling's neighbours are the number of such pairs that an atom of its first site has, on average.", "With the same couplings, quantum spins S would have mean-field and Curie–Weiss temperatures (S + 1)/S times as large as these classical ones.", "An element's sites are numbered as they come in the structure.", "The values leave out spin–orbit coupling.", "The remaining notes are on the crystal's structure and ground state.", "Tb is calculated as trivalent, with its 4f electrons held in the core, so their moment and levels are left out. Its PAW file is pslibrary's, regenerated with an added f projector that was set by agreement with VASP.", "Tb's filled 4f level can really lie above the anions' bands, and narrow the gap greatly.", "With spin–orbit coupling a gap in r²SCAN is usually too narrow, so it needn't be nearer the real one than the gap without.", "The ground state's values with spin–orbit coupling are our DFT code's without it, plus the changes that VASP finds in r²SCAN, since our DFT code can't add it with our PAW files that hold 4f electrons in the core.", "The magnetic orders were compared without spin–orbit coupling, which is strong on Os, and can change which is lowest.", "r²SCAN can choose the wrong magnetic order, or give one to a crystal that really has none."], "caution": "Some of these results are doubtful; see the notes after them.", "values": {"neel_temperature_without_4f_moments_K": null, "mean_field_temperature_without_4f_moments_K": 259, "curie_weiss_temperature_without_4f_moments_K": -240, "model_keeps_the_order": true, "magnon_bandwidth_meV": 51, "fastest_magnon_speed_km_per_s": 29, "mean_spins_with_what_they_induce_μB": {"Os": 2.79}, "chief_couplings": [{"pair": "Os–Os", "distance_Å": 3.69, "neighbours": 2, "spins": "opposed", "J_meV": -29.9}, {"pair": "Os–Os", "distance_Å": 7.32, "neighbours": 2, "spins": "opposed", "J_meV": -1.7}, {"pair": "Os–Os", "distance_Å": 7.39, "neighbours": 2, "spins": "parallel", "J_meV": 2.0}, {"pair": "Os–Os", "distance_Å": 7.39, "neighbours": 8, "spins": "half opposed", "J_meV": 0.0}]}, "structure": {"cell": {"a": 10.518, "b": 7.318, "c": 7.378}, "sites": [["Tb", "4a", 0, 0, 0], ["Tb", "8g", 0.2268, 0.2943, 0.25], ["Os", "4b", 0, 0.5, 0], ["O", "4c", 0, 0.4207, 0.25], ["O", "8g", 0.1329, 0.023, 0.25], ["O", "16h", 0.1274, 0.308, 0.5358]], "relaxed_in": "r²SCAN", "starting_structure": "a calculated one from the Materials Project"}, "ground_state": {"method": "r²SCAN", "program": "our DFT code", "energy_above_hull_meV_per_atom": 0, "magnetic_order_without_4f_moments": "antiferromagnetic"}, "notes_on_the_results": {"notes": ["In this calculation it is an insulator. The moment on O3 (0.15 μB) counts as induced, and not as a spin. Induced moments are by Hirshfeld's partitioning. The 4f spins of Tb are left out, since those electrons are held in the core. So these results are for the other spins alone. In the real crystal the 4f spins couple to those, which can change the order, its temperature and its magnons, most where the other spins' own couplings are weak.", "All of one atom's couplings add up to: Os +67.0 meV. In such a sum each counts as positive where it favours this order. The model fades them out between 7 and 14 Å, and each sum is of the faded ones, though the chief couplings are given whole. In the model, parallel spins lie 65 meV per spin above this order, with the structure held.", "This order isn't quite stable in the model, but cooling it in UppASD finds nothing that is lower by a thousandth of its energy.", "In a classical Monte Carlo (UppASD) it orders at 49 K, against 259 K in mean field. In two directions or three the order has next to no stiffness against a slow twist, since its couplings are weak there, or cancel. The Monte Carlo's figure then rests on what little holds the order together, and on the shape of the sample that was simulated, so it isn't given as a value. Whether and where the real crystal orders would also depend on quantum fluctuations and on the anisotropy, which is left out.", "The magnons are from linear spin-wave theory without anisotropy. The long waves' speed in the slowest direction couldn't be settled.", "The response is on a k-mesh of 36 points, with a smearing of 0.05 eV.", "The remaining notes are on the crystal's structure and ground state.", "The ground state's band edges weren't searched for again with spin–orbit coupling, so its gap with that may be too wide.", "Without a U, the gap in r²SCAN of a compound with moments on an open d shell can be several times too narrow."]}, "run_times": {"this_property": ["Our DFT code, r²SCAN single point (44 atoms, 30 k-points, spin-polarised, light settings): 16 s on 16 vCPUs (AMD EPYC).", "Our DFT code, r²SCAN single point with exchange couplings (44 atoms, 36 k-points, spin-polarised): 7.5 min on 16 vCPUs (Intel Xeon).", "UppASD, classical Heisenberg Monte Carlo temperature scan with the model's ground state and spin waves (4 spins and 164 couplings per cell, supercells of some thousands of spins): 2.1 min on 2 vCPUs (AMD EPYC).", "Together these used 2.2 vCPU-hours."]}}